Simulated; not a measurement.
{"formula": "Ba3MnTi2O9", "space_group": "P-3m1", "property": "band gap and magnetic moments under pressure", "method": {"name": "r²SCAN+U (U = 1.7 eV on Mn and 1.4 eV on Ti), from cells of slightly less and more volume with the shape and atoms relaxed, at 0 K", "program": "dft", "known_error": "In our tests of r²SCAN on nine mostly stiff crystals without moments, the gap's dE/d ln V was on average 1.0 eV from the measured one and its dE/dP 7 meV per GPa, though a soft crystal's error per GPa can be many times that, and those tests say nothing of a magnet's slopes."}, "notes": ["The remaining notes are on the crystal's structure and ground state.", "In our tests on oxides, the gap in r²SCAN with a U missed measured ones by 0.5 eV on average, and was about as often too wide as too narrow.", "r²SCAN+U can choose the wrong magnetic order, or give one to a crystal that really has none."], "structure": {"cell": {"a": 5.607, "c": 6.868}, "sites": [["Ba", "1a", 0, 0, 0], ["Ba", "2d", "1/3", "2/3", 0.3359], ["Mn", "1b", 0, 0, 0.5], ["Ti", "2d", "1/3", "2/3", 0.8313], ["O", "3e", 0.5, 0, 0], ["O", "6i", 0.1643, 0.8357, 0.6641]], "relaxed_in": "r²SCAN+U (U = 1.7 eV on Mn and 1.4 eV on Ti)", "starting_structure": "a calculated one from the Alexandria database"}, "values": {"gap_slope_with_pressure_meV_per_GPa": 41.1, "gap_slope_with_log_volume_eV": -7.26, "least_direct_gap_slope_with_log_volume_eV": -7.21, "log_moment_slope_with_log_volume": 0.72, "hydrostatic_bulk_modulus_GPa": 177}, "ground_state": {"method": "r²SCAN+U", "program": "dft", "energy_above_hull_meV_per_atom": 43, "band_gap_eV": 1.83, "magnetic_order": "antiferromagnetic"}, "notes_on_the_results": {"notes": ["With 2% less and more volume (steps of 0.02 in ln V), and the shape and atoms relaxed, in the same magnetic order, the pressure changes by +3.70 and −3.37 GPa, which is a bulk modulus of 177 GPa. Each 1% of volume changes a by 0.33% and c by 0.33%.", "The r²SCAN+U gap changes by +146 meV when squeezed and by −144 meV when stretched, so dE/d ln V is −7.26 eV and dE/dP is 41.1 meV per GPa.", "The least direct gap changes by +146 meV when squeezed and by −143 meV when stretched, so its dE/d ln V is −7.21 eV and its dE/dP is 40.8 meV per GPa.", "The integral of the spin density's size, which is 0.23 μB per atom, changes by −1.36% when squeezed and by +1.54% when stretched, so d ln m/d ln V is 0.72."]}, "run_times": {"this_property": ["r²SCAN+U relaxation in a fixed cell, 7 runs (30 atoms, 96 k-points, spin-polarised): from 25 s (4 steps) to 98 s (5 steps) on 16 vCPUs, summing to 6.0 min.", "r²SCAN+U single point with band energies, 3 runs (30 atoms, 96 k-points, bands at 34 k-points, spin-polarised): 23 to 32 s each on 16 vCPUs (AMD EPYC), summing to 79 s.", "Together these used 2.0 vCPU-hours."]}}